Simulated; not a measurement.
{"material": "Al0.67Sc0.33N with B on 16.7% of the cation sites, as a (0001) film at -1% biaxial strain", "wanted": "its permittivity, stiffness and piezoelectric constants", "series": ["Wurtzites with 8 B on cation sites, in a cell of 48 formula units, as a film at -1% strain: the host changes", "Al0.67Sc0.33N with n B on cation sites, in a cell of 48 formula units, as a film at -1% strain: the number n changes", "Al0.67Sc0.33N with 8 B on cation sites, in a cell of 48 formula units, as a film: the strain changes", "Al0.67Sc0.33N with 8 X on cation sites, in a cell of 48 formula units, as a film at -1% strain: the element X changes"], "method": "Plane-wave PAW DFT in our DFT code, at 0 K, in a neutral periodic cell of 48 formula units, Al24Sc16B8N48, with a smooth cutoff centred at 570 eV (510 in HSE06). Structures were searched with the learned potential PET-MAD, and relaxed on the forces of r²SCAN+rVV10. The cations are in one fixed quasi-random arrangement. The film is a bulk cell with no surfaces, whose plane is held at this strain from the same composition's stress-free wurtzite phase (positive is tensile). Its height is free. Values in r²SCAN, PBEsol and LDA are each relaxed again in that functional, on its own lattice. Gaps are between the last filled and the first empty level on four k-points that include Γ, after a search for lower electronic states, and HSE06's are on the r²SCAN+rVV10 structures. Optical permittivities and Born charges are by perturbation theory, on k-points that our DFT code refines. The ions' harmonic response, the stiffness and the Berry phases are by finite differences on the k-point (¼, ¼, ¼).", "definitions": "Permittivities are relative and at fixed strain, stiffnesses are at fixed field, and piezoelectric constants are the proper ones. All are those of one domain, with no part from moving walls, hopping defects or a change of phase. Axis 3 is c, from a cation to the anion that it bonds along c, and the tensors are averaged about it. d33f = e33/C33 and e31f = e31 − e33·C13/C33 are a clamped film's, kt² = e33²/(e33² + ε₀·ε33·C33), and the sound speed is the longitudinal one at open circuit. Stiffnesses are the slopes of the stress in the strained state, and C13 is that of σ3. The effective polar frequency is that at which one vibration with all the Born charges' strength would give the ions' part of the permittivity. The shifts are means along axis 3, for a field or a strain along it, and linearity is tested only there. Coordinations are Hoppe's effective ones.", "known_errors": ["Mean errors of r²SCAN+rVV10 against measurements at room temperature, with marks that were set beforehand: undoped wurtzites' stiffness, 5% on 15 values (mark 10%); undoped wurtzites' piezoelectric constants, 17% on 6 values (mark 20%); undoped wurtzites' static permittivity, 8% on 5 values (mark 15%); AlScN's stiffness, 5% on 14 values (mark 10%) and 8% on 6 changes with doping (mark 50%); AlScN's piezoelectric constants e, 10% on 11 values (mark 20%) and 22% on 2 changes with doping (mark 50%); AlScN's piezoelectric constants d, 13% on 7 values (mark 30%); d33 in wurtzite alloys other than AlScN, 57% on 4 values (mark 30%), which misses; their gain in d33, 37% on 6 changes with doping (mark 50%); AlN alloys' coupling, 36% on 7 values (mark 30%) and 65% on 2 changes with doping (mark 50%), which misses; AlN alloys' sound speed, 6% on 5 values (mark 7%) and 20% on 3 changes with doping (mark 50%); AlN alloys' static permittivity, 19% on 8 values (mark 20%); wurtzites' optical permittivity, 12% on 11 values (mark 10%) and 37% on 5 changes with doping (mark 50%), which misses.", "For AlN and its alloys alone, the sizes were off by these amounts: static permittivity −35 to +15% (9 values); constants e −13 to +24% (14 values); constants d −22 to +28% (9 values); coupling −4 to +94% (7 values); stiffness −16 to +14% (19 values); optical permittivity −6 to −3% (3 values).", "Most alloys' measured values are films' or resonators', and laboratories differ by up to about half, so that error may not all be the method's. Strained films, GaN's piezoelectric constants and hosts other than AlN, GaN and ZnO weren't checked against measurements.", "Against denser k-meshes, in three alloys, the semilocal permittivities, stiffnesses and e33 moved by 0.2% at most, and the shears' e by under 2%.", "In 8 polar cells VASP, along our DFT code's patterns of shifts, differed on average by 12.6% in the ions' part of ε33, 1.2% in e33 and 0.3% in C33.", "In 12 nitride alloys, the standard deviation between two or three quasi-random arrangements was 0 to 8% in e33, 1 to 12% in d33f and 0 to 5% in ε33."], "phases": {"wurtzite": {"static_permittivity_33": {"r²SCAN+rVV10": 15.86, "r²SCAN": 15.96, "PBEsol": 17.2, "LDA": 16.8}, "static_permittivity_11": {"r²SCAN+rVV10": 11.03, "r²SCAN": 11.08, "PBEsol": 11.77, "LDA": 11.72}, "optical_permittivity_33": {"r²SCAN+rVV10": 5.38, "r²SCAN": 5.35, "PBEsol": 5.93, "LDA": 5.89}, "optical_permittivity_11": {"r²SCAN+rVV10": 5.3, "r²SCAN": 5.27, "PBEsol": 5.81, "LDA": 5.79}, "e33_C_per_m2": {"r²SCAN+rVV10": 2.13, "r²SCAN": 2.0, "PBEsol": 2.31, "LDA": 2.51}, "e31_C_per_m2": {"r²SCAN+rVV10": -0.69, "r²SCAN": -0.66, "PBEsol": -0.69, "LDA": -0.68}, "e15_C_per_m2": {"r²SCAN+rVV10": -0.26, "r²SCAN": -0.25, "PBEsol": -0.25, "LDA": -0.23}, "d33f_pm_per_V": {"r²SCAN+rVV10": 9.41, "r²SCAN": 8.79, "PBEsol": 11.26, "LDA": 11.91}, "e31f_C_per_m2": {"r²SCAN+rVV10": -1.88, "r²SCAN": -1.74, "PBEsol": -2.09, "LDA": -2.26}, "thickness_coupling_kt2_percent": {"r²SCAN+rVV10": 12.5, "r²SCAN": 11.1, "PBEsol": 14.6, "LDA": 16.7}, "C33_GPa": {"r²SCAN+rVV10": 227, "r²SCAN": 228, "PBEsol": 205, "LDA": 210}, "C11_GPa": {"r²SCAN+rVV10": 300, "r²SCAN": 299, "PBEsol": 278, "LDA": 286}, "C12_GPa": {"r²SCAN+rVV10": 162, "r²SCAN": 159, "PBEsol": 152, "LDA": 159}, "C13_GPa": {"r²SCAN+rVV10": 127, "r²SCAN": 124, "PBEsol": 125, "LDA": 133}, "C44_GPa": {"r²SCAN+rVV10": 90, "r²SCAN": 90, "PBEsol": 85, "LDA": 89}, "sound_speed_along_c_km_per_s": {"r²SCAN+rVV10": 8.71, "r²SCAN": 8.68, "PBEsol": 8.38, "LDA": 8.49}, "gap_eV": {"r²SCAN+rVV10": 2.52, "r²SCAN": 2.5, "PBEsol": 2.21, "LDA": 2.2, "HSE06": 3.38}, "lattice_constants_A": {"r²SCAN+rVV10": [3.186, 4.901], "r²SCAN": [3.189, 4.918], "PBEsol": [3.19, 4.882], "LDA": [3.167, 4.829]}, "what_explains_them_in_r²SCAN+rVV10": {"c_over_a": 1.538, "mean_u": 0.4037, "least_and_most_buckling_of_a_column_A": [-0.11, 0.78], "volume_per_cation_site_A3": 21.54, "density_g_per_cm3": 3.414, "by_element": {"Al": {"coordination": 4.0, "bond_A": 1.891, "bader_charge_e": 2.49, "born_charge_11_33_e": [2.64, 2.78], "shift_against_N_pm_per_MV_per_cm": 0.32, "shift_against_N_pm_per_percent_of_strain": 1.05}, "Sc": {"coordination": 4.1, "bond_A": 2.084, "bader_charge_e": 1.88, "born_charge_11_33_e": [3.19, 3.36], "shift_against_N_pm_per_MV_per_cm": 0.63, "shift_against_N_pm_per_percent_of_strain": 1.81}, "B": {"coordination": 3.2, "bond_A": 1.536, "bader_charge_e": 2.24, "born_charge_11_33_e": [2.5, 2.18], "shift_against_N_pm_per_MV_per_cm": 0.23, "shift_against_N_pm_per_percent_of_strain": 0.13}, "N": {"coordination": 2.8, "bond_A": 1.777, "bader_charge_e": -2.25, "born_charge_11_33_e": [-2.8, -2.87]}}, "mean_stress_in_the_plane_GPa": -3.0, "effective_polar_frequency_11_33_per_cm": [593, 445], "ions'_part_of_the_permittivity_33": {"linear": 10.48, "between fields of ±1 MV/cm": 10.45}, "with_the_ions_clamped": {"e33_C_per_m2": -0.49, "C33_GPa": 399}, "ions'_part_of_e33_C_per_m2": {"linear": 2.63, "between strains of ±0.5%": 2.63}}}}, "changes": {"from": "Al0.67Sc0.33N with B on 16.7% of the cation sites, as a (0001) film at 0% biaxial strain", "the wurtzite phase's static permittivity along c": {"r²SCAN+rVV10": -0.65, "r²SCAN": -0.59, "PBEsol": -0.84, "LDA": -0.94, "methods_agree_on_the_sign": "yes"}, "the wurtzite phase's e33, in C/m²": {"r²SCAN+rVV10": -0.37, "r²SCAN": -0.38, "PBEsol": -0.4, "LDA": -0.37, "methods_agree_on_the_sign": "yes"}, "the wurtzite phase's d33 with its plane clamped, in pm/V": {"r²SCAN+rVV10": -2.77, "r²SCAN": -2.71, "PBEsol": -3.53, "LDA": -3.5, "methods_agree_on_the_sign": "yes"}, "the wurtzite phase's thickness coupling kt², in %": {"r²SCAN+rVV10": -4.7, "r²SCAN": -4.6, "PBEsol": -5.5, "LDA": -5.4, "methods_agree_on_the_sign": "yes"}, "the wurtzite phase's C33, in GPa": {"r²SCAN+rVV10": 22, "r²SCAN": 21, "PBEsol": 22, "LDA": 23, "methods_agree_on_the_sign": "yes"}}, "r²SCAN+rVV10_structure_of_the_wurtzite_phase": {"cell_A": [[9.558, 0.0, 0.0], [0.0, 11.036, 0.0], [0.0, 0.0, 9.801]], "fractional_positions": {"Al": "0.0004 0.0157 0.0008; 0.1726 0.2463 0.0090; 0.0045 0.1707 0.2593; 0.9937 0.0226 0.5116; 0.9899 0.1906 0.7533; 0.1573 0.9279 0.2582; 0.9858 0.4939 0.5213; 0.9959 0.6648 0.7257; 0.1644 0.9280 0.7542; 0.3390 0.1679 0.2754; 0.5154 0.4120 0.2544; 0.5171 0.2513 0.5025; 0.3440 0.5013 0.0225; 0.5125 0.7375 0.9973; 0.5285 0.9166 0.2672; 0.5269 0.7417 0.5211; 0.5148 0.9017 0.7462; 0.8270 0.2491 0.9976; 0.6763 0.1658 0.2672; 0.8284 0.2639 0.5092; 0.6716 0.1615 0.7369; 0.8443 0.9248 0.2719; 0.6810 0.4976 0.5179; 0.8424 0.9168 0.7376", "Sc": "0.1546 0.4213 0.2222; 0.0000 0.4870 0.9390; 0.1541 0.7549 0.0021; 0.1382 0.7566 0.4862; 0.3453 0.0014 0.9992; 0.5037 0.2544 0.9921; 0.3498 0.9890 0.4870; 0.3214 0.1729 0.7100; 0.4974 0.4270 0.7442; 0.3450 0.6843 0.2472; 0.3263 0.4915 0.4729; 0.3220 0.6625 0.7460; 0.6799 0.9945 0.0015; 0.8369 0.4252 0.2380; 0.8312 0.7449 0.9809; 0.6989 0.6656 0.2597", "B": "0.1047 0.2832 0.5147; 0.1581 0.4196 0.6981; 0.9965 0.6858 0.2114; 0.6879 0.9603 0.5228; 0.7779 0.4026 0.7789; 0.6519 0.4989 0.9970; 0.8152 0.6958 0.5586; 0.6692 0.6506 0.7720", "N": "0.9987 0.0101 0.1973; 0.1746 0.2297 0.1997; 0.0044 0.1905 0.4575; 0.1312 0.4004 0.4432; 0.0034 0.0224 0.7005; 0.1341 0.2835 0.6656; 0.0008 0.1845 0.9428; 0.1833 0.4129 0.0005; 0.9875 0.5536 0.1917; 0.1367 0.7531 0.2264; 0.9564 0.6596 0.5219; 0.1438 0.9354 0.4463; 0.0317 0.4918 0.7148; 0.1523 0.7669 0.7042; 0.0001 0.6640 0.9169; 0.1598 0.9332 0.9479; 0.3468 0.9899 0.2307; 0.5057 0.2456 0.2089; 0.3508 0.1716 0.4673; 0.5229 0.4194 0.4534; 0.3445 0.9809 0.7015; 0.5136 0.2508 0.6981; 0.3238 0.1735 0.9277; 0.5094 0.4379 0.9553; 0.3490 0.4990 0.2274; 0.5320 0.7617 0.1901; 0.3482 0.6841 0.4641; 0.5549 0.9046 0.4629; 0.2968 0.4768 0.6879; 0.5311 0.7200 0.7124; 0.3388 0.6638 0.9733; 0.5145 0.8955 0.9345; 0.6807 0.0036 0.2099; 0.8400 0.2435 0.1887; 0.6792 0.1789 0.4536; 0.8323 0.4214 0.4479; 0.6752 0.9919 0.6775; 0.8208 0.2793 0.7069; 0.6775 0.1625 0.9284; 0.7862 0.4118 0.9310; 0.6583 0.4992 0.1613; 0.8705 0.7645 0.1973; 0.6925 0.6623 0.4740; 0.8271 0.9433 0.4639; 0.6982 0.5035 0.7086; 0.8052 0.7339 0.7086; 0.6594 0.6346 0.9313; 0.8565 0.9220 0.9272"}}, "run_times": ["one phase's search with PET-MAD, and its r²SCAN+rVV10 relaxations in our DFT code, 2 runs (96 atoms): 191 to 359 s each on 8 vCPUs (AMD EPYC).", "one phase's r²SCAN+rVV10 relaxations in our DFT code as a clamped film, with starts and steps from PET-MAD (96 atoms): 221 s on 8 vCPUs (AMD EPYC).", "r²SCAN+rVV10 relaxations and responses to fields and strains, for 1 phase, in our DFT code (96 atoms): 671 s on 16 vCPUs (AMD EPYC).", "the phases relaxed again in r²SCAN, in our DFT code, with steps from PET-MAD (96 atoms): 93 s on 8 vCPUs (AMD EPYC).", "r²SCAN relaxations and responses to fields and strains, for 1 phase, in our DFT code (96 atoms): 651 s on 16 vCPUs (AMD EPYC).", "the phases relaxed again in PBEsol, in our DFT code, with steps from PET-MAD (96 atoms): 55 s on 8 vCPUs (AMD EPYC).", "PBEsol relaxations and responses to fields and strains, for 1 phase, in our DFT code (96 atoms): 502 s on 16 vCPUs (Intel Xeon).", "the phases relaxed again in LDA, in our DFT code, with steps from PET-MAD (96 atoms): 86 s on 8 vCPUs (AMD EPYC).", "LDA relaxations and responses to fields and strains, for 1 phase, in our DFT code (96 atoms): 276 s on 16 vCPUs (AMD EPYC).", "HSE06 single points in our DFT code, with a search for lower electronic states (96 atoms): 13 s on one H200."]}